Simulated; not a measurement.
{"material": "amorphous SiO₂/largely crystalline HfO₂ with an oxide layer of 50% Bi and 50% Sc, at 3.6×10¹⁴ cations/cm²", "family": "thinner and thicker dipole layers between amorphous silica and largely crystalline hafnia", "design": {"dopant": "Sc", "codopant": "Bi", "share": 50, "cations": 4}, "added_cations_1e14_per_cm2": {"Bi": 1.81, "Sc": 1.81}, "method": "Learned potentials made this structure. NEP89 quenched the two films, and PET-MAD relaxed them, and then, with every mass set to 25 u, melted the middle of the stack at 5000 K, held it at 3200 K for 4.5 ps, cooled it to 1400 K in 9 ps and then to 100 K, and relaxed it. r²SCAN at 500 eV (PAW, Γ point, dipole correction) then relaxed it for up to 12 steps, towards 0.12 eV/Å. Atoms tagged 0 stayed where the potentials put them, and those tagged 2 moved as one body. The undoped stacks' and crystalline oxides' values were calculated beforehand in the DFT code, with the same PAW files. A threshold shift is the vacuum step of a blank, which is the same stack with a layer of HfO₂, less this stack's. The blank's layer has as many cations as this one. What HSE06 adds to the blank is taken from a blank with eight. No cell was tested for whether bonds still join the silica to the hafnia.", "check_against_measurements": "At this dose the method failed its check. With La, Al and Y, mean shifts from the blank were 0.165 V off, where predicting no shift gives 0.166, though the three came out in the measured order. From the stack with no layer, which wasn't the check's zero, they were 0.05 V off. The measured values were interpolated or scaled from other doses, and the other elements and quantities are unchecked at this one. No measured shift was compared for Bi. Measured with Sc alone, in other stacks: −0.05 V for a whole film of its oxide, with fixed charge taken out (Adachi et al., ECS Transactions 11(4), 157, 2007).", "limits": "There is no silicon channel, gate metal or fixed charge, and the layer was put at the interface by hand. The potentials have no explicit long-range electrostatics. PET-MAD's energies favour large dipoles more than r²SCAN's do, so it probably exaggerates differences between layers. The slab's free faces can set its gap. The melt's height is fixed by an assumed volume for each oxide, which the added thickness mostly repeats.", "note": "This is one small glass. Its step scatters from glass to glass by 0.6 to 1.2 V, depending on the layer, so only the mean of many is a prediction. A state's shares are as the DFT code divides it among the atoms, and another division would give other shares.", "zero_of_the_shifts": "The blank only adds HfO₂ to HfO₂, which should shift nothing, yet its vacuum step lies 0.21 ± 0.05 V from that of the stack with no layer, for an unknown cause. So the zero of these shifts is unsure by about that much, and those from the blank were mostly more negative than the measured ones.", "threshold_shift_of_all_cells_V": {"mean": -0.332, "standard_error": 0.062, "cells": 126, "mean_from_the_stack_with_no_layer": -0.119}, "r2SCAN": {"vacuum_step_hafnia_less_silica_eV": -0.273, "slab_gap_eV": 4.14, "highest_filled_state_shares": {"O": 0.96, "Si": 0.0, "Hf": 0.04, "Bi": 0.0, "Sc": 0.0}, "lowest_empty_state_shares": {"O": 0.59, "Si": 0.19, "Hf": 0.0, "Bi": 0.22, "Sc": 0.0}, "threshold_shift_V": -1.101, "largest_force_left_eV_per_angstrom": 0.069, "dopants": {"Bi": {"effective_coordination_number": 3.44, "oxygen_bond_angstrom": 2.148, "share_of_its_oxygens_on_Si": 0.43, "share_of_its_oxygens_on_Hf": 0.57}, "Sc": {"effective_coordination_number": 4.58, "oxygen_bond_angstrom": 2.041, "share_of_its_oxygens_on_Si": 0.1, "share_of_its_oxygens_on_Hf": 1.0}}, "Si_O_Si_bridges": 43, "oxygens_on_one_Si": 10, "O_O_bonds": 0}, "structure_from_the_learned_potentials": {"cell_angstrom": [10.5, 10.5, 28.0], "elements": "O O O O Si O Si O O O O O Si O O Si Si Si O Si Si O O O Si O Si O O Si O O O Si O O O O O Si Si O O Si O O O O O Si Si O O O O O O Si Si O Si O O O Si Si O O Si O O Si O Hf Hf O O O O O O O O O O O O Hf O O Hf Hf O O O Hf Hf O O Hf O Hf Hf O Hf Hf Hf Hf O O Hf O Hf O O O O O O O O O O Hf O O O O Hf Hf Hf Hf O O O O Hf O Hf O O Hf O O Bi O O Sc O O Bi O O Sc", "tags": "0100111100100001010001101111000100100000111011001000101111110001101011012121122222111221122212221112111211211122221211112111212221121222222121111111111111", "positions_angstrom": [[7.958, 3.794, 7.708], [6.351, 8.622, 9.998], [5.118, 6.359, 5.408], [9.864, 5.05, 6.157], [3.052, 9.367, 9.739], [1.429, 3.277, 10.272], [2.799, 4.269, 10.647], [7.824, 10.404, 12.519], [9.252, 0.925, 7.859], [0.346, 1.408, 5.726], [4.184, 4.057, 11.495], [6.62, 9.999, 7.722], [1.799, 3.466, 8.67], [5.679, 4.941, 7.496], [5.818, 0.955, 5.549], [0.626, 6.241, 11.644], [1.825, 1.175, 6.404], [4.246, 8.19, 12.264], [1.164, 7.209, 6.614], [4.845, 2.131, 6.099], [5.746, 4.946, 5.864], [6.265, 3.564, 9.773], [6.911, 4.471, 12.04], [1.703, 10.051, 6.409], [2.634, 0.082, 12.347], [4.012, 9.729, 12.721], [6.511, 7.25, 10.806], [5.594, 6.001, 10.343], [5.318, 7.782, 7.737], [0.31, 5.913, 7.188], [3.46, 8.271, 6.063], [8.867, 8.828, 14.36], [8.858, 8.914, 8.888], [5.643, 9.071, 8.671], [3.55, 8.154, 10.754], [2.117, 8.838, 8.488], [7.311, 4.863, 5.399], [4.976, 3.59, 5.347], [1.847, 2.175, 7.692], [2.095, 8.552, 6.889], [9.339, 7.472, 9.511], [6.949, 0.189, 15.086], [7.609, 0.76, 9.985], [9.296, 1.217, 6.23], [10.044, 5.113, 11.992], [3.295, 4.067, 9.093], [4.357, 10.012, 8.988], [9.771, 6.56, 8.214], [8.075, 6.859, 10.421], [6.4, 3.652, 8.18], [5.002, 7.804, 6.137], [8.697, 2.614, 5.653], [0.09, 7.346, 10.545], [8.28, 0.032, 5.68], [9.817, 0.233, 10.528], [8.803, 2.27, 12.062], [2.064, 5.612, 11.153], [8.871, 0.035, 9.168], [8.515, 0.835, 11.388], [0.95, 6.996, 13.029], [6.719, 10.214, 6.084], [3.318, 1.574, 5.826], [5.481, 2.404, 7.609], [2.467, 0.037, 10.709], [8.147, 10.265, 14.109], [8.514, 4.124, 6.211], [2.926, 1.459, 13.148], [6.064, 8.851, 5.46], [5.682, 4.505, 10.995], [1.316, 9.862, 12.958], [1.253, 4.799, 7.921], [2.141, 6.866, 14.132], [6.365, 2.422, 20.829], [1.056, 0.47, 17.551], [7.83, 2.42, 22.222], [1.527, 0.396, 15.508], [10.245, 4.09, 18.978], [1.112, 5.922, 20.832], [1.112, 9.427, 20.829], [1.114, 2.425, 20.839], [9.088, 9.435, 20.631], [3.876, 7.676, 22.588], [10.237, 0.591, 19.063], [2.383, 5.472, 14.856], [0.238, 3.865, 15.145], [6.682, 4.168, 22.651], [3.839, 9.436, 20.632], [0.279, 9.521, 14.579], [7.809, 2.625, 16.628], [3.874, 4.174, 22.598], [5.252, 7.67, 21.122], [7.834, 5.919, 22.22], [0.04, 5.912, 16.996], [1.437, 7.675, 22.641], [9.09, 2.423, 20.64], [5.246, 0.672, 21.121], [3.185, 1.364, 15.148], [7.848, 0.59, 18.227], [7.92, 5.468, 16.691], [10.496, 0.675, 21.124], [5.15, 0.824, 18.925], [6.297, 0.76, 16.914], [4.125, 9.611, 18.411], [6.687, 7.67, 22.647], [3.948, 5.877, 18.521], [6.526, 4.155, 17.344], [7.834, 9.424, 22.218], [3.756, 2.569, 18.362], [4.214, 0.262, 16.391], [2.583, 0.998, 18.651], [2.584, 5.922, 22.218], [6.361, 9.422, 20.832], [2.583, 2.424, 22.226], [9.122, 4.174, 22.595], [10.362, 2.06, 17.028], [1.43, 0.672, 22.65], [2.555, 6.5, 17.292], [5.907, 9.272, 17.374], [2.627, 4.238, 18.345], [7.771, 4.073, 18.854], [9.121, 0.672, 22.596], [10.34, 7.63, 18.993], [5.117, 4.145, 18.977], [9.091, 5.745, 18.429], [6.679, 0.672, 22.647], [4.663, 7.717, 19.032], [3.872, 0.675, 22.594], [1.434, 4.176, 22.653], [10.499, 7.675, 21.119], [9.012, 2.379, 18.516], [0.983, 7.702, 17.305], [10.498, 4.172, 21.127], [10.266, 9.386, 16.841], [9.089, 5.925, 20.635], [9.126, 7.676, 22.588], [3.842, 5.92, 20.635], [2.583, 9.427, 22.216], [3.839, 2.427, 20.64], [5.246, 4.169, 21.126], [2.648, 2.767, 16.366], [6.363, 5.918, 20.836], [1.544, 4.584, 16.428], [7.932, 7.601, 18.156], [5.242, 2.593, 16.851], [8.701, 4.005, 10.896], [5.358, 5.872, 17.03], [2.237, 9.169, 17.85], [8.867, 9.366, 18.59], [5.82, 7.698, 12.235], [1.504, 7.962, 15.218], [6.765, 7.444, 16.41], [3.524, 7.284, 13.389], [9.474, 0.723, 14.429], [9.421, 2.571, 15.312]]}, "structure_after_r2SCAN": {"cell_angstrom": [10.5, 10.5, 28.0], "elements": "O O O O Si O Si O O O O O Si O O Si Si Si O Si Si O O O Si O Si O O Si O O O Si O O O O O Si Si O O Si O O O O O Si Si O O O O O O Si Si O Si O O O Si Si O O Si O O Si O Hf Hf O O O O O O O O O O O O Hf O O Hf Hf O O O Hf Hf O O Hf O Hf Hf O Hf Hf Hf Hf O O Hf O Hf O O O O O O O O O O Hf O O O O Hf Hf Hf Hf O O O O Hf O Hf O O Hf O O Bi O O Sc O O Bi O O Sc", "tags": "0100111100100001010001101111000100100000111011001000101111110001101011012121122222111221122212221112111211211122221211112111212221121222222121111111111111", "positions_angstrom": [[7.958, 3.794, 7.708], [6.38, 8.62, 9.978], [5.118, 6.359, 5.408], [9.864, 5.05, 6.157], [3.059, 9.361, 9.736], [1.44, 3.273, 10.268], [2.812, 4.267, 10.63], [7.997, 10.376, 12.501], [9.252, 0.925, 7.859], [0.346, 1.408, 5.726], [4.195, 4.064, 11.482], [6.62, 9.999, 7.722], [1.799, 3.466, 8.67], [5.679, 4.941, 7.496], [5.818, 0.955, 5.549], [0.66, 6.244, 11.644], [1.825, 1.175, 6.404], [4.315, 8.201, 12.218], [1.164, 7.209, 6.614], [4.845, 2.131, 6.099], [5.746, 4.946, 5.864], [6.272, 3.556, 9.769], [6.927, 4.476, 12.022], [1.703, 10.051, 6.409], [2.738, 0.101, 12.318], [4.131, 9.749, 12.648], [6.542, 7.242, 10.777], [5.62, 5.994, 10.314], [5.318, 7.782, 7.737], [0.31, 5.913, 7.188], [3.46, 8.271, 6.063], [9.054, 8.856, 14.392], [8.858, 8.914, 8.888], [5.643, 9.071, 8.671], [3.59, 8.145, 10.72], [2.117, 8.838, 8.488], [7.311, 4.863, 5.399], [4.976, 3.59, 5.347], [1.847, 2.175, 7.692], [2.095, 8.552, 6.889], [9.361, 7.478, 9.514], [7.178, 0.275, 15.036], [7.648, 0.753, 9.998], [9.296, 1.217, 6.23], [10.061, 5.129, 11.984], [3.301, 4.063, 9.075], [4.357, 10.012, 8.988], [9.771, 6.56, 8.214], [8.1, 6.847, 10.402], [6.4, 3.652, 8.18], [5.002, 7.804, 6.137], [8.697, 2.614, 5.653], [0.108, 7.357, 10.552], [8.28, 0.032, 5.68], [9.888, 0.253, 10.477], [8.857, 2.293, 12.018], [2.077, 5.618, 11.096], [8.892, 0.032, 9.166], [8.604, 0.844, 11.367], [1.038, 6.95, 13.036], [6.719, 10.214, 6.084], [3.318, 1.574, 5.826], [5.481, 2.404, 7.609], [2.5, 0.044, 10.688], [8.365, 10.296, 14.087], [8.514, 4.124, 6.211], [3.056, 1.487, 13.078], [6.064, 8.851, 5.46], [5.694, 4.506, 10.983], [1.463, 9.836, 12.945], [1.253, 4.799, 7.921], [2.267, 6.836, 14.104], [6.71, 2.457, 20.772], [1.398, 0.506, 17.51], [8.174, 2.455, 22.164], [1.806, 0.405, 15.447], [10.587, 4.12, 18.879], [1.456, 5.958, 20.775], [1.457, 9.462, 20.771], [1.459, 2.461, 20.781], [9.432, 9.471, 20.574], [4.221, 7.711, 22.53], [10.572, 0.63, 19.006], [2.586, 5.466, 14.836], [0.5, 3.888, 15.125], [7.027, 4.203, 22.594], [4.184, 9.472, 20.575], [0.481, 9.538, 14.614], [8.116, 2.661, 16.604], [4.219, 4.209, 22.541], [5.597, 7.706, 21.065], [8.179, 5.954, 22.163], [0.33, 5.963, 16.942], [1.782, 7.71, 22.583], [9.435, 2.458, 20.582], [5.591, 0.708, 21.064], [3.45, 1.39, 15.086], [8.166, 0.618, 18.17], [8.229, 5.513, 16.649], [10.841, 0.711, 21.066], [5.479, 0.853, 18.859], [6.588, 0.81, 16.896], [4.434, 9.634, 18.364], [7.032, 7.706, 22.59], [4.272, 5.91, 18.464], [6.843, 4.195, 17.302], [8.179, 9.459, 22.16], [4.072, 2.59, 18.332], [4.475, 0.316, 16.345], [2.908, 1.014, 18.639], [2.929, 5.958, 22.16], [6.706, 9.457, 20.775], [2.928, 2.459, 22.169], [9.466, 4.21, 22.538], [10.667, 2.07, 16.974], [1.775, 0.708, 22.593], [2.846, 6.506, 17.259], [6.197, 9.31, 17.289], [2.957, 4.255, 18.304], [8.093, 4.118, 18.815], [9.466, 0.707, 22.539], [10.66, 7.667, 18.945], [5.443, 4.183, 18.925], [9.403, 5.791, 18.378], [7.024, 0.708, 22.589], [4.985, 7.747, 18.968], [4.217, 0.711, 22.537], [1.778, 4.212, 22.595], [10.844, 7.711, 21.062], [9.335, 2.418, 18.47], [1.3, 7.729, 17.273], [10.843, 4.207, 21.069], [10.568, 9.428, 16.805], [9.434, 5.96, 20.578], [9.471, 7.712, 22.531], [4.186, 5.956, 20.578], [2.928, 9.462, 22.159], [4.184, 2.463, 20.583], [5.591, 4.204, 21.069], [2.902, 2.745, 16.339], [6.708, 5.954, 20.778], [1.794, 4.585, 16.446], [8.247, 7.653, 18.094], [5.545, 2.64, 16.81], [8.722, 4.03, 10.884], [5.668, 5.906, 16.97], [2.556, 9.202, 17.782], [9.195, 9.41, 18.545], [5.885, 7.69, 12.204], [1.703, 7.958, 15.182], [7.077, 7.479, 16.35], [3.611, 7.281, 13.322], [9.704, 0.744, 14.35], [9.706, 2.579, 15.286]]}, "run_times": ["melt and quench of 2 cells with the learned potential PET-MAD, 64 runs (154 atoms): 2,175 to 4,203 s each on 4 vCPUs (AMD EPYC, Intel Xeon).", "r²SCAN relaxation, 128 runs (154 atoms): 75 to 1,168 s each on 16 vCPUs (AMD EPYC, Intel Xeon).", "HSE06 single point, 4 runs (154 atoms): 345 to 671 s each on 16 vCPUs (AMD EPYC, Intel Xeon)."]}